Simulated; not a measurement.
{"formula": "Ra3MgTaNbO9", "space_group": "P3m1", "property": "electric field gradients and quadrupole couplings", "method": {"name": "r²SCAN", "program": "dft", "known_error": "In our tests on 74 crystals, 83 quadrupole couplings of various elements lay typically 10% from the measured ones, and within 25% four times in five, though small ones can be far off."}, "notes": ["The gradients are for atoms at rest. Vzz is the tensor's principal value of largest size. A coupling is the size of eQVzz/h, for the isotope's tabulated quadrupole moment Q (Stone, IAEA, INDC(NDS)-0833, 2021). A site's number counts its element's sites in the structure's order.", "Spin–orbit coupling is left out, which can move the gradients at and beside Ta. In our tests it moved some heavy elements' by next to nothing, and Bi's in Bi₂Se₃ by over half.", "The remaining notes are on the crystal's structure and ground state.", "Nearly all the compounds of Ra from which the hull is built are copies of like elements' compounds, so a missing competing phase is likelier than usual.", "In a wide-gap oxide of Ti, V, Nb, Ta, Mo or W, the gap in r²SCAN is typically 0 to 15% below the measured edge of absorption, by our tests."], "structure": {"cell": {"a": 5.866, "c": 7.201}, "sites": [["Ra", "1a", 0, 0, 0], ["Ra", "1b", "1/3", "2/3", 0.3355], ["Ra", "1c", "2/3", "1/3", 0.6672], ["Mg", "1a", 0, 0, 0.5039], ["Ta", "1b", "1/3", "2/3", 0.8249], ["Nb", "1c", "2/3", "1/3", 0.1785], ["O", "3d", 0.1736, 0.8264, 0.6767], ["O", "3d", 0.499, 0.501, 0.9993], ["O", "3d", 0.8262, 0.1738, 0.3228]], "relaxed_in": "r²SCAN", "starting_structure": "a guess, made by putting other elements into another crystal's structure, with its cell estimated from like compounds, by learned potentials and a fit to DFT's volumes"}, "values": {"sites": {"Ra1": {"Vzz_1e21_V_per_m2": 1.49, "asymmetry": 0.0}, "Ra2": {"Vzz_1e21_V_per_m2": -2.16, "asymmetry": 0.0}, "Ra3": {"Vzz_1e21_V_per_m2": 1.6, "asymmetry": 0.0}, "Mg": {"Vzz_1e21_V_per_m2": -0.103, "asymmetry": 0.0, "isotope": "25Mg", "quadrupole_coupling_size_MHz": 0.497, "highest_NQR_line_MHz": 0.149}, "Ta": {"Vzz_1e21_V_per_m2": 2.67, "asymmetry": 0.0, "isotope": "181Ta", "quadrupole_coupling_size_MHz": 205, "highest_NQR_line_MHz": 43.8}, "Nb": {"Vzz_1e21_V_per_m2": 1.05, "asymmetry": 0.0, "Vzz_axis": "along c", "isotope": "93Nb", "quadrupole_coupling_size_MHz": 8.12, "highest_NQR_line_MHz": 1.35}, "O1": {"Vzz_1e21_V_per_m2": 1.3, "asymmetry": 0.03, "isotope": "17O", "quadrupole_coupling_size_MHz": 0.807, "highest_NQR_line_MHz": 0.242}, "O2": {"Vzz_1e21_V_per_m2": 2.77, "asymmetry": 0.06, "isotope": "17O", "quadrupole_coupling_size_MHz": 1.71, "highest_NQR_line_MHz": 0.514}, "O3": {"Vzz_1e21_V_per_m2": 0.98, "asymmetry": 0.08, "isotope": "17O", "quadrupole_coupling_size_MHz": 0.604, "highest_NQR_line_MHz": 0.181}}}, "ground_state": {"method": "r²SCAN", "program": "dft", "energy_above_hull_meV_per_atom": 0, "magnetic_order": "none"}, "notes_on_the_results": {"notes": ["By Löwdin's projections, Nb's d orbitals hold 3.08 electrons, and dxy + dx²−y² − (dxz + dyz)/2 − dz² is +0.01, with z along the axis of Vzz. These counts move charge from anions to cations, so they compare only between sites with like neighbours, and to about 0.03 electron. A positive imbalance makes Vzz more positive, but uneven p orbitals, which aren't counted, often outweigh it.", "We haven't compared a gradient at Ra1, Ra2 and Ra3 with measurement, so the known error doesn't cover it."]}, "run_times": {"this_property": ["r²SCAN single point with electric field gradients (15 atoms, 240 k-points): 53 s on 4 vCPUs (Intel Xeon).", "r²SCAN single point (15 atoms, 240 k-points): 65 s on 4 vCPUs (Intel Xeon).", "Together these used 7.9 vCPU-minutes."]}}